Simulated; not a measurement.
{"film": "amorphous In–Mg oxide (In:Mg = 5:1)", "defect": "one added H", "series": "Added H atoms in amorphous In–Mg oxide (In:Mg = 5:1), from site to site", "method": "Plane-wave PAW DFT in our DFT code, at the one k-point (¼, ¼, ¼) and at the film's own fixed lattice. r²SCAN found the structures, with the middle of a smooth cutoff at 330 eV in the searches and then at 540 eV. HSE06, DD-PBE0 and HISS are single points at those structures, at 510 eV. DD-PBE0 has 1/ε∞ = 0.254 of exact exchange, by the film's calculated ε∞, and HISS is a double range-separated hybrid. An even number of electrons was relaxed without spin, and then tested for a lower magnetic state in r²SCAN, but in the hybrids only at saddles with a narrow gap. \"HSE06, relaxed\" is no single point, but has each structure converged again in HSE06. At each charge DFT relaxed starting structures about the site, and for a full shell that stayed there a learned potential proposed more. The lowest form at the site was taken, which needn't be the lowest in the cell. Where hops were searched, it then settled, step by step, into any lower minimum that it reaches with its electrons kept, either over less than 0.2 eV or, if that minimum is no hop away, by a way no higher than its lowest hop. Values are for the settled form unless they say otherwise. H was searched throughout one sphere, of radius 3.5 Å about an O, so its forms lie at different places. At +1 it's a hydroxyl. At −1 it was searched as H⁻ on metal, and separately as a hydroxyl beside two electrons that metals trap within 4.2 Å of the H, and a level takes the lower of those in each method unless it says otherwise. That second search mostly began by drawing two metals together as the O between them made way, or by making room for a lone pair on any Sn, Sb or Ge. It had no learned potential, hops or settling, so how fast its form arises is unknown, and charge 0 wasn't started from it. A formation energy has the Fermi level at the conduction edge, counts O from ½O₂ and H from ½H₂ at rest, and has Kumagai and Oba's correction for a charge's images. A level (q/q′) is the Fermi level at which those charges tie. Levels are counted from the same method's conduction edge in the perfect cell, with its atoms at rest, so a negative one is in the gap and a positive one in the band. That edge is at Γ, from a 2×2×2 mesh. Electrons that spread over more than a quarter of the atoms are the band's, and give no value. Atoms' shares and charges, lengths and harmonic wavenumbers are r²SCAN's. A free energy adds the ideal gas and three modes for each atom that comes or goes, and no other change in the film's vibrations or edges. To see whether the glass itself had relaxed, each full shell's form was undone, with any missing O put back in the best of up to 25 holes. A form one hop away wasn't, and may include such a gain. It's the end of one of the lowest few hops, and others may end lower. A metal counts as bonded to O and to H within 2.65 and 2.45 Å for In and 2.65 and 2.45 Å for Mg. A bond to O is broken or made if it passes that by 0.15 Å on both sides. Coordinates are in Å from the O, the vacant site, the H or the middle of two H.", "film's_making": "The film is modelled by 6 cubic and periodic cells of 145 atoms, with no surface and no hydrogen of their own. They're fully oxidised (In at +3, Mg at +2), so no cation dopes them, and they have no carriers. A learned potential cooled each from a melt, at 30 K/ps from 1,900 to 700 K, at no pressure. Its cations began mixed at random, and cells so small can't show whether they would separate. 2 more of this film's cells were dropped for beginning to crystallise. r²SCAN relaxed the cells to zero pressure, though a cube keeps a shear stress, mostly of 1 to 2 GPa, and aged them: it put a vacancy (neutral, and +2) or a proton at each O, or a hydride beside each metal atom, relaxed, undid that and relaxed again, and kept forms that were over 0.04 eV lower with no O–O or metal–metal bond. A wider search can still find lower ones. A sputtered or ALD film isn't made so, and its structure may differ.", "known_errors": "A random sample of defects was repeated, across some tens of amorphous oxides of In or Sn with various other cations. At the same structures, 34 r²SCAN levels differed in VASP by 0.03 eV, and 70 formation energies by 0.05 (root mean squares; 2 and 4% of the gap). From each method's conduction edge, 136 levels lay on average 0.53 eV higher in r²SCAN than in the RPA with G₀W₀'s edge, and 0.38 higher in HSE06 (20 and 14% of G₀W₀'s gap). DD-PBE0's and HISS's differed from the RPA's by 2 and 4% of it (root mean squares), though their gaps are 19 and 23% wider. None of those was a one-electron level, or that of a hydroxyl's own search. At 16 sites in ten oxides with other cations than In, Ga and Zn, about 50% more starts were added to r²SCAN's search for a hydroxyl at −1. Fourteen kept their energy within 0.05 eV. One came out 0.09 eV higher, and one 0.74 lower, which lowers its level by about a third of r²SCAN's gap. The following tests are of the same methods in amorphous In–Ga–Zn oxides. At 34 sites r²SCAN's search was repeated with twice the effort and another seed. Of their 60 forms, 49 kept their energy within 0.05 eV. Seven came out lower, by up to 0.4 eV (about 30% of r²SCAN's gap), and four higher, by up to 0.75. Forms in five compositions were relaxed again in cells eight times as large, in r²SCAN at the lower cutoff and with no new search. Some bare vacancies then gave their electrons to the band, and fell by 0.4 to 1.5 eV (30% of r²SCAN's gap or more), so the small cell can hold forms that a film wouldn't. They were all three neutral ones whose filled level lay within 0.3 eV of the conduction edge, three of 13 from there to 0.7, and seven of nine at +1 within 0.6, but none of 13 deeper forms. With electrons kept at the defect, 39 levels moved by 0.05 eV (root mean square; 4% of that gap), and 81 formation energies by 0.06, but 20 others, in which more than five atoms move over 0.5 Å, by 0.18 (15%). Those tests were made before the hydroxyl was searched at −1. With about twice the starts its energy stayed within 0.05 eV at 17 of 24 sites, fell at six, by up to 0.3 eV (about 25% of r²SCAN's gap), and rose at one, by 0.4. A site then also starts from the whole cell's other minima, which lowered about one in eight, by a median of 0.3 eV and up to 1.2. Others may be missed by as much. In cells eight times as large, 20 forms with two electrons trapped beside one H were relaxed again too. Five of the nine whose filled level lay over r²SCAN's conduction edge or within 0.3 eV of it gave them to the band, but none of 11 deeper ones. With their electrons kept, their levels moved by 0.05 eV (root mean square; 3% of r²SCAN's gap). With the hydroxyl, 13 r²SCAN levels differed in VASP by 0.02 eV (2% of the gap), and 11 lay on average 0.57 eV over the RPA's, HSE06's 0.36 over, DD-PBE0's 0.04 under and HISS's 0.06 over (19, 12, 1 and 2% of G₀W₀'s gap). The correction for images puts its whole charge at the H, which by a model of two point charges lowers its level by about 0.02 eV.", "lab_check": "Nothing that this method gives for defects in this film has been checked against measurements. Against six measured amorphous oxides with Sn or Mg, HSE06's gaps were on average 31% too narrow, and HISS's and DD-PBE0's 12 and 15% off (root mean squares). What follows is of the same method in oxides of In, Ga and Zn alone. We found no measured thermodynamic level or formation energy of this defect in an amorphous film, so those and their trends with composition are unchecked. r²SCAN and HSE06 make H a shallow donor in crystalline ZnO, In₂O₃ and β-Ga₂O₃, as H or muonium is observed to be, while DD-PBE0 and HISS put its (+1/−1) level 0.3 eV under β-Ga₂O₃'s conduction edge. In dense amorphous InGaZnO₄ each method makes the lowest H⁺ stabler than the lowest H⁻ up to the conduction edge, in all eight cells, and in HSE06 no neutral atom was stable at any of 58 sites, as measured carriers and muons imply. A hydroxyl beside two trapped electrons, which was searched after that check, is stabler than the cell's lowest H⁺ at the edge in one of them in DD-PBE0 and HISS, and in none in r²SCAN or HSE06. With no bar set, H⁻'s filled level there (at the 50 or so sites where it stood out from the valence band) was on average 27% shallower in HSE06 than a measured state that grows with H but may be OH's, and 3 to 6% deeper in HISS and DD-PBE0. Five of hydrogen's harmonic wavenumbers in crystalline ZnO and In₂O₃ were 5.3% from measured ones in r²SCAN (root mean square, with the stretches' anharmonicity taken out), which just misses our bar of 5%. HSE06's gap of amorphous InGaZnO₄ is 21% under measured ones, and DD-PBE0's and HISS's are 8 to 9% over.", "cell": {"atoms": "In50 Mg10 O85", "side_Å": 12.35, "film's_density_g/cm³": 6.47}, "site": "cell 6, site 115, an O that was chosen at random, apart from its cell's others", "cell's_gap_eV": {"r²SCAN": 1.17, "HSE06": 2.11, "DD-PBE0": 2.83, "HISS": 3.01, "HSE06, relaxed": 2.18}, "calculated_static_permittivity_in_the_correction": 14.6, "charges": [{"charge": "+1", "starting_structures": "55, of which 13 went to another place or bonding", "hydrogen_is": "a hydroxyl", "hydrogen": [{"nearest_O_Å": 1.044, "next_O_Å": 1.41, "between_those_O_Å": 2.45, "nearest_O's_metals": "Mg at 2.06 Å (5 O), In at 2.16 Å (6 O), In at 2.16 Å (6 O)", "Bader_charge_e": 0.62}], "from_the_chosen_site_Å": 2.58, "film's_change": {"furthest_move": "In by 1.14 Å", "move_over_0.5_Å": "1 In, 2 Mg and 1 O", "bonds_broken": "3 In–O and 3 Mg–O", "bonds_made": "5 In–O and 2 Mg–O"}, "atoms_within_3.5_Å_xyz": "H 0.00 0.00 0.00; O -0.87 -0.53 -0.23; O 1.07 0.90 0.19; In 1.03 0.95 -2.00; In -0.75 -1.97 1.38; O 1.21 -1.21 -1.86; In -0.19 2.14 1.51; Mg -0.76 -1.86 -1.80; In -2.27 0.71 -1.30; O -1.37 0.65 2.35; O -0.82 1.09 -2.81; O -1.71 2.61 -0.08; O 1.28 -2.64 1.11; In 3.23 0.95 0.03; In 2.41 -2.41 -0.71; O -0.83 -3.36 -0.49", "H's_wavenumbers_cm⁻¹": [2166, 1380, 1199], "formation_energy_eV": {"r²SCAN": -1.08, "HSE06": -1.09, "DD-PBE0": -0.79, "HISS": -0.91, "HSE06, relaxed": -1.05}, "of_which_the_images'_correction_in_r²SCAN_eV": 0.08, "a_lower_form_one_hop_away": {"hop": "the proton moves to another O", "barrier_in_r²SCAN_eV": 1.23, "formation_energy_eV": {"r²SCAN": -1.17, "HSE06": -1.0, "DD-PBE0": -0.69, "HISS": -0.61, "HSE06, relaxed": -0.95}}, "to_add_for_a_free_energy_eV": {"for its H, against 0.05 bar of H₂": {"100 °C": 0.41}}}, {"charge": "0", "searched_without": "any start from the hydroxyl beside trapped electrons, which with one electron may be a form too, and the lowest", "starting_structures": "2, of which 2 gave electrons to the conduction band", "no_form": "r²SCAN found none here, and the hybrids weren't tried."}, {"charge": "−1", "searched_as": "H⁻ on metal", "starting_structures": "45, of which 6 went to another place or bonding and 14 gave electrons to the conduction band", "hydrogen_is": "H on metal", "hydrogen": [{"nearest_O_Å": 2.317, "its_metals": "In at 1.80 Å (5 O), Mg at 2.04 Å (5 O), In at 2.38 Å (5 O)", "Bader_charge_e": -0.48}], "from_the_chosen_site_Å": 2.24, "film's_change": {"furthest_move": "O by 0.37 Å"}, "atoms_within_3.5_Å_xyz": "H 0.00 0.00 0.00; In 0.31 -1.68 -0.55; Mg -1.36 1.51 0.12; O 1.31 -1.09 1.57; O 0.57 2.27 0.20; In 1.71 0.97 1.33; O 0.63 -0.34 -2.28; O -1.89 0.14 1.47; O -1.91 -1.52 -0.92; O -1.03 1.69 -1.87; In 1.26 1.78 -1.81; In -0.53 -0.80 2.81; O 2.80 0.81 -0.58; In -1.60 -0.21 -2.61; O 0.51 1.00 3.19", "H's_wavenumbers_cm⁻¹": [1605, 924, 758], "highest_filled_Kohn–Sham_level_with_over_8%_on_H,_where_near_or_over_the_valence_edge_eV": {"r²SCAN": -0.51, "HSE06": -1.21, "DD-PBE0": -1.92, "HISS": -1.91, "HSE06, relaxed": -1.34}, "formation_energy_eV": {"r²SCAN": 2.31, "HSE06": 2.16, "DD-PBE0": 1.84, "HISS": 1.82, "HSE06, relaxed": 2.11}, "of_which_the_images'_correction_in_r²SCAN_eV": 0.1, "a_lower_form_one_hop_away": {"hop": "H moves among the metals", "barrier_in_r²SCAN_eV": 0.97, "formation_energy_eV": {"r²SCAN": 1.94, "HSE06": 1.85, "DD-PBE0": 1.52, "HISS": 1.44, "HSE06, relaxed": 1.79}}, "to_add_for_a_free_energy_eV": {"for its H, against 0.05 bar of H₂": {"100 °C": 0.32, "250 °C": 0.44}}}, {"charge": "−1", "searched_as": "a hydroxyl beside two trapped electrons", "starting_structures": "91, of which 70 gave electrons to the conduction band, 8 trapped their charge elsewhere in the film and 8 went to another place or bonding", "hydrogen_is": "a hydroxyl", "hydrogen": [{"nearest_O_Å": 0.977, "next_O_Å": 1.88, "between_those_O_Å": 2.69, "nearest_O's_metals": "In at 2.22 Å (5 O), In at 2.24 Å (6 O), In at 2.57 Å (6 O)", "Bader_charge_e": 0.58}], "trapped_electrons": {"of_the_highest_filled_level": "In with 4 O has 17% (and gains 0.59 e), In with 5 O has 13% (and gains 0.42 e)", "closest_of_those_metals": "In–In at 2.98 Å, against 3.24 in the perfect film"}, "from_the_chosen_site_Å": 2.43, "film's_change": {"furthest_move": "O by 1.67 Å", "move_over_0.5_Å": "2 O and 1 In", "bonds_broken": "2 In–O", "bonds_made": "1 In–O and 1 Mg–O"}, "atoms_within_3.5_Å_xyz": "H 0.00 0.00 0.00; O 0.50 0.41 0.73; O -1.64 -0.89 -0.23; O 0.63 -1.30 -1.79; In -1.02 -1.47 1.59; In 0.10 0.96 -2.35; In 2.58 0.73 0.00; In -0.81 2.02 1.58; In -2.65 0.59 -1.29; Mg -1.28 -2.02 -1.83; O 1.81 1.97 -1.53; O 0.66 -2.76 1.22; O -1.95 0.42 2.37; O 2.91 -1.24 0.47; In 1.79 -2.57 -0.66; O -2.31 2.48 0.03", "H's_wavenumbers_cm⁻¹": [3481, 969, 816], "trapped_electrons'_Kohn–Sham_level_eV": {"r²SCAN": -0.01, "HSE06": -0.44, "DD-PBE0": -1.09, "HISS": -0.85, "HSE06, relaxed": -0.59}, "formation_energy_eV": {"r²SCAN": 1.27, "HSE06": 1.15, "DD-PBE0": 0.85, "HISS": 1.02, "HSE06, relaxed": 1.1}, "of_which_the_images'_correction_in_r²SCAN_eV": 0.07, "to_add_for_a_free_energy_eV": {"for its H, against 0.05 bar of H₂": {"100 °C": 0.44}}, "relaxed_at_+1,_in_r²SCAN_at_the_lower_cutoff": {"over_the_form_given_at_+1_eV": 0.06, "film's_furthest_atom_from_its_first_place_Å": 0.96}}], "level_(+1/−1)_from_the_conduction_edge_eV": {"r²SCAN": 1.18, "HSE06": 1.12, "DD-PBE0": 0.82, "HISS": 0.96, "HSE06, relaxed": 1.08}, "that_level_with_each_form_at_−1_eV": {"searched as H⁻ on metal": {"r²SCAN": 1.7, "HSE06": 1.63, "DD-PBE0": 1.31, "HISS": 1.36, "HSE06, relaxed": 1.58}, "searched as a hydroxyl beside two trapped electrons": {"r²SCAN": 1.18, "HSE06": 1.12, "DD-PBE0": 0.82, "HISS": 0.96, "HSE06, relaxed": 1.08}}, "that_level_with_the_lower_forms_one_hop_away_eV": {"r²SCAN": 1.22, "HSE06": 1.07, "DD-PBE0": 0.77, "HISS": 0.81, "HSE06, relaxed": 1.03}, "stable_charge_at_the_conduction_edge,_before_any_hop": {"r²SCAN": "+1", "HSE06": "+1", "DD-PBE0": "+1", "HISS": "+1", "HSE06, relaxed": "+1"}, "those_methods_agree_on_it": true, "notes": ["At charge +1, the film doesn't go back once the defect is undone, but in r²SCAN stays 0.17 eV over where it began.", "In the second form at −1, in r²SCAN, the highest filled level lies over the conduction edge or within 0.3 eV of it, so in a larger cell the band may take its electrons."], "note_on_the_runs": "A run of rough relaxations has up to four, with the time of all and the steps of the longest.", "run_times": ["rough r²SCAN relaxations of a search, in our DFT code, 58 runs (145 to 146 atoms): 62 to 1,699 s each on 4 vCPUs (AMD EPYC, Intel Xeon).", "relaxations with a learned potential, and not DFT, 2 runs (146 atoms): 3 to 5 s each on one shared H100.", "r²SCAN relaxation and single point, in our DFT code, 5 runs (145 to 146 atoms): 123 to 436 s each on 8 vCPUs (AMD EPYC, Intel Xeon).", "single points in HSE06, DD-PBE0, HISS, with the search for lower states, in our DFT code, 4 runs (145 to 146 atoms): 36 to 65 s each on one H100.", "HSE06 relaxation and single point, in our DFT code, 4 runs (145 to 146 atoms): 20 to 34 s each on one H100.", "r²SCAN force constants by finite differences, in our DFT code, 3 runs (146 atoms): 132 to 431 s each on 8 vCPUs (AMD EPYC, Intel Xeon).", "the molecule H₂ in each method, in our DFT code (2 atoms): 42 s on one H200.", "single points in r²SCAN, HSE06, DD-PBE0, HISS, with the search for lower states, in our DFT code (145 atoms): 100 s on one H100.", "single points in HSE06, with the search for lower states, in our DFT code (145 atoms): 41 s on one H100."]}